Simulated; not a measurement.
{"formula": "Fe2Ni", "space_group": "P-3m1", "property": "electric field gradients and quadrupole couplings", "method": {"name": "r²SCAN", "program": "our DFT code", "known_error": "In our tests on 74 crystals, none a known magnet or with a U, 83 quadrupole couplings lay typically 10% from the measured ones, but small ones can be far off, and in four salts with nearly degenerate d orbitals Fe's Mössbauer splittings were mostly 1.6 to 3 times too large."}, "notes": ["The gradients are for atoms at rest. Vzz is the tensor's principal value of largest size. A coupling is the size of eQVzz/h, for the isotope's tabulated quadrupole moment Q (Stone, IAEA, INDC(NDS)-0833, 2021).", "The gradient at Ni is less sure than the known error says. In our repeats of gradients over 0.3 × 10²¹ V/m² that passed our other checks, our DFT code's and VASP's sizes differed by over a quarter at 17 of 48 sites of Ni and 12 of 44 of Ir, against 4% of all others.", "The gradients are those of the magnetic state, whose order, uneven filling of the orbitals or slight distortion can give a site a gradient or an asymmetry that the structure's symmetry forbids. Where it makes a site's atoms differ, the largest is given. An NQR line leaves out the hyperfine field of that order, which would split it.", "The remaining notes are on the crystal's structure and ground state.", "r²SCAN puts the magnetic metals Cr, Fe and Co too low in energy beside many of their compounds, so one that has been made can seem unstable, most of all where that element is among its competing phases.", "r²SCAN can give a metal moments that are too large, or that the real one lacks, and can choose the wrong order."], "caution": "Some of these results are doubtful; see the notes after them.", "values": {"sites": {"Fe": {"Vzz_1e21_V_per_m2": -1.18, "asymmetry": 0.0}, "Ni": {"Vzz_1e21_V_per_m2": -2.3, "asymmetry": 0.0, "Vzz_axis": "along c (towards a neighbouring Ni)", "isotope": "61Ni", "quadrupole_coupling_size_MHz": 9.01, "highest_NQR_line_MHz": 4.51}}}, "structure": {"cell": {"a": 4.018, "c": 2.459}, "sites": [["Fe", "2d", "1/3", "2/3", 0.3356], ["Ni", "1a", 0, 0, 0]], "relaxed_in": "r²SCAN", "starting_structure": "a calculated one from the Alexandria database"}, "ground_state": {"method": "r²SCAN", "program": "our DFT code", "energy_above_hull_meV_per_atom": 81, "magnetic_order": "ferromagnetic"}, "notes_on_the_results": {"notes": ["By Löwdin's projections, Ni's d orbitals hold 8.75 electrons, and dxy + dx²−y² − (dxz + dyz)/2 − dz² is −0.08, with z along the axis of Vzz. These counts move charge from anions to cations, so they compare only between sites with like neighbours, and to about 0.03 electron. A positive imbalance makes Vzz more positive, but uneven p orbitals, which aren't counted, often outweigh it.", "At Fe, a coarser mesh of k-points may change the gradient by up to a quarter, or by 0.04 × 10²¹ V/m² where it is small.", "The remaining notes are on the crystal's structure and ground state.", "Another structure of this formula, one from Alexandria in space group Cmcm, lies 43 meV per atom below the crystal."]}, "run_times": {"this_property": ["Our DFT code, r²SCAN single point with electric field gradients, 2 runs (3 atoms, spin-polarised): 23 s (11,979 k-points) and 41 s (30,375 k-points) on 16 vCPUs (AMD EPYC).", "Our DFT code, r²SCAN single point (3 atoms, 6,561 k-points, spin-polarised): 88 s on 4 vCPUs (Intel Xeon).", "Together these used 23 vCPU-minutes."]}}